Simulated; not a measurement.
{"formula": "Mg2Ru5SiB2", "space_group": "P4/mbm", "property": "magnetic ground state among collinear orders", "method": {"name": "r²SCAN", "program": "dft", "known_error": "On metals with no moment on V to Ni or in an f shell in our tests, it told rightly whether a magnet has a net moment or is an antiferromagnet in 4 of 7, gave moments to 7 of 18 that have no magnetic order, and made weak magnets' moments several times too large. Its competing phases and elements may have used any of our builds. Put on one zero, their energies agreed within 0.13 meV per atom in nine of ten, but about one magnetic run in fifty ended in another state."}, "notes": ["The moments are spins alone, and a site's is that within a sphere whose radius is about 0.4 of its atom's shortest bond.", "A label such as Ru1 counts that element's sites, in the structure's order."], "caution": "Some of these results are doubtful; see the notes after them.", "values": {"magnetic_order": "antiferromagnetic", "kind_of_order_is_decided_in_this_method": false, "net_moment_μB_per_formula_unit": 0.0, "site_moments_μB": {"Ru1": [0.07, -0.07], "Ru2": [0.25, -0.25]}, "list_of_orders": [{"order": "the ground state's order (spins opposed in 2/3 of the Ru2–Ru2 pairs at 2.92 Å)", "energy_meV_per_magnetic_atom": -0.9}, {"order": "parallel spins", "energy_meV_per_magnetic_atom": 0}, {"order": "spins opposed in 1/3 of the Ru2–Ru2 pairs at 2.92 Å (0.3 μB on Ru)", "energy_meV_per_magnetic_atom": 1.5}, {"order": "spins opposed in all of the Ru2–Ru2 pairs at 2.92 Å", "energy_meV_per_magnetic_atom": 2.4}]}, "structure": {"cell": {"a": 9.24, "c": 2.913}, "sites": [["Mg", "4g", 0.1753, 0.6753, 0], ["Ru", "2c", 0, 0.5, 0.5], ["Ru", "8j", 0.0681, 0.2082, 0.5], ["Si", "2a", 0, 0, 0], ["B", "4g", 0.3735, 0.8735, 0]], "relaxed_in": "r²SCAN", "starting_structure": "a calculated one from the Alexandria database"}, "ground_state": {"method": "r²SCAN", "program": "dft", "energy_above_hull_meV_per_atom": 32}, "notes_on_the_results": {"notes": ["By their coarse meshes of k-points, the list's energies can be several meV off.", "The magnetic order is undecided, since the lowest states are too close to rank with confidence. One of them has a net moment of 1.8 μB per formula unit, and the values are for another. Spins are parallel out to 2.86 Å, and opposed in 2/3 of the Ru2–Ru2 pairs at 2.92 Å and in none at 4.05 Å. The spins form alternating (001) layers, 2.9 Å apart. DFT often gives a metal weak moments that the real one lacks, so this one's may not be real.", "This is the lowest state found from 36 collinear starts. The list's distances and energies, per magnetic atom, are from rougher runs with fewer k-points, on the structure relaxed from parallel spins. With the full k-points, and relaxed only where that promised a gain, this state lies 1.1 meV per magnetic atom below parallel spins. Relaxing this order promised next to no gain, so its structure is the one to which the parallel start relaxed. The list leaves out the state without moments, which lies at +7.0. The atoms that count as magnetic here are 4/5 of the Ru."]}}